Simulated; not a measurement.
{"step": "NH* → H* + N*", "covered_by": "Al(CH3)*, 6 in the cell, or 6.6 a nm²", "face": "CoAl(110)", "about": "Part of a network of reactions for the thermal atomic layer deposition of CoAl on itself. The slab was cut from the crystal at rev-vdW-DF2's lattice (a = 2.839 Å), and is 6.2 Å thick, with its lowest 50% of atoms held and Al and Co outermost. It's the face that NiAl and RhAl have lowest in rev-vdW-DF2, and its surface energy is 5% above that of CoAl's own lowest, (210), at the middle of the film's range of chemical potentials. In rev-vdW-DF2's tests of this slab with Cl, CO and an adatom, a finer k-mesh than the energies' moved an energy of adsorption by up to 0.02 eV (0.8%), a wider cell (where the site was the same) by 0.006 eV (0.3%), and more held layers by 0.04 eV (1.9%), where the percentages are of those energies' mean size. The clean slab has no moment in rev-vdW-DF2, but r²SCAN+rVV10 has a magnetic state that is 41 meV an atom lower, which isn't used.", "method": "Plane-wave PAW DFT in our DFT code. rev-vdW-DF2 made the structures and vibrations, from starts that learned potentials proposed, and r²SCAN+rVV10, optB88-vdW and RPBE are single points on those structures. optB88-vdW is close kin to rev-vdW-DF2, so their agreement shows little. RPBE has no dispersion, so it binds large fragments too weakly, to the slab and to each other. A star marks what is adsorbed. Energies are electronic, with no zero-point energy unless they say so. PET-MAD ran with D3 dispersion. The slab is Al32Co32, with its lowest 32 atoms held, in a cell of 0.91 nm² by 25 Å, with a dipole correction. Its k-mesh is 2×2 shifted for structures and 3×3 shifted for energies, which are extrapolated from a Gaussian smearing of 0.2 eV. Each energy had a search for lower electronic states. rev-vdW-DF2's also tested for a magnet, and the other methods have spin only where it found one. In a bond or a structure the slab's atoms are marked (s) and the layer's (l), and z is from the slab's highest atom under the layer alone. Atoms count as bonded within 1.22 times the sum of their covalent radii plus 0.1 Å, and hollows of different stacking aren't told apart. Wavenumbers are with the slab held still, so by the reduced mass the stretch of a bond to one of its atoms is too low, by up to about half where that atom is much the lighter. The layer is held still too, so the stretch of a heavy atom's bond to one of its light atoms can be several times too low. The layer's copies are spectators, and whatever the equation names is added to them. Every structure has that same count, which stay whole on the slab but are arranged anew, and its energy is taken against the layer alone, as its own search arranged it, which needn't be the lowest way. What is added can squeeze the spectators into the rest of a small cell, which can cost more than on a wide face at this coverage. Only a metal atom that is added, bare or in a complex, may bond to spectators, and not if one of its ligands is their like. Any other bond to one counts as another species, and so as another step. Whether such a layer would form, or last at a process's temperature, isn't tested here. Each reactant and product is at its lowest found, in a cell of its own with the whole layer.", "the_layer_alone_in_rev-vdW-DF2": {"copies_by_their_bonds": {"Al to 2 Al and 2 Co": 6}, "contacts_of_bonding_length_between_copies": {"Al–Al": 4}}, "search": "The learned potential PET-MAD began 18 scans and 40 guesses with the bonds half made, tried tops in 80 further arrangements of the spectators, and refined the lowest. DFT tried 1 of its lowest paths, and a lower one may exist. Moves between sites, of the spectators too, are taken to be faster than the step.", "known_errors": ["Against 15 barriers of small molecules on Ru, Rh, Ir and NiAl, derived from measurements (three are those of functionals that match molecular beams, one of them RPBE), the mean absolute error was 0.41 eV (46% of the mean size) in rev-vdW-DF2, 0.50 (55%) in r²SCAN+rVV10, 0.35 (39%) in optB88-vdW and 0.16 (18%) in RPBE. On average rev-vdW-DF2 put the 7 from the gas 0.56 eV (77%) too low, the 5 splittings on the surface 0.29 eV (31%) too low and the 3 recombinations 0.28 eV (22%) too high. In rev-vdW-DF2, 29 differences between them of over 0.2 eV (0.87 on average) were 58% off, and 86% had the right sign. So rev-vdW-DF2 missed our pass mark (0.2 eV and 25%, with differences under 50% off and 85% right in sign). RPBE met it. Trends between faces are barely tested. No measured case had a halogen, a precursor or a large ligand, or was on Mo or a silicide.", "That check is of clean faces. Among spectators only two values were checked, water's binding among O on Ru and CO's barrier to burning among O on Rh (with 0.44 of a layer, against the measured 0.5), and the mean absolute error was 0.18 eV (20% of the mean size) in rev-vdW-DF2, 0.33 (37%) in r²SCAN+rVV10, 0.18 (21%) in optB88-vdW and 0.27 (30%) in RPBE. These are too few for a pass.", "A lower arrangement may exist. A fragment that is no step's reactant has seldom had such a start.", "Of 161 random states and tops on covered faces, a search twice as long from another seed found one lower by over 0.1 eV for 29 (18%), by 1.12 eV at most, and only a higher one for 25. It found one for 1 of the 2 that had none.", "In 14 random cases with no spin in the narrower cells, VASP's r²SCAN+rVV10 gave the saddles' heights over their two ends within 0.008 eV of this program's on average (1.0% of their mean size), and 0.04 eV at worst."], "outcome": "The top is a saddle that was converged on DFT's forces, with a negative curvature along its mode. DFT relaxations from its two sides gave the structures before and after it. Those could stop at 0.05 eV/Å, so either may be a shelf and no true minimum.", "top_above_the_reactants_eV": {"covered": {"r²SCAN+rVV10": 1.87, "optB88-vdW": 1.96, "RPBE": 2.1}, "clean": {"rev-vdW-DF2": 1.39, "r²SCAN+rVV10": 1.47, "optB88-vdW": 1.43, "RPBE": 1.42}}, "top_above_the_products_eV": {"covered": {"r²SCAN+rVV10": 1.55, "optB88-vdW": 1.52, "RPBE": 1.65}, "clean": {"rev-vdW-DF2": 1.57, "r²SCAN+rVV10": 1.77, "optB88-vdW": 1.55, "RPBE": 1.44}}, "reaction_energy_eV": {"covered": {"rev-vdW-DF2": 0.38, "r²SCAN+rVV10": 0.33, "optB88-vdW": 0.44, "RPBE": 0.46, "range": "0.13 eV, 32% of their mean size (0.11 eV without RPBE)", "signs": "agree"}, "clean": {"rev-vdW-DF2": -0.18, "r²SCAN+rVV10": -0.3, "optB88-vdW": -0.12, "RPBE": -0.02}}, "rise_of_the_top_from_the_clean_face_eV": {"r²SCAN+rVV10": 0.98, "optB88-vdW": 1.12, "RPBE": 1.4, "signs": "agree"}, "rates": {"about": "By transition-state theory, at kT/h over the highest in free energy of the top and the two sides, with no tunnelling, diffusion or count of equivalent paths. Where two fragments meet, a constant is per site, and is to be multiplied by both coverages. The adsorbate's atoms vibrate harmonically on a rigid slab, with imaginary modes and those under 50 cm⁻¹ raised to that, which understates the entropy of what is loosely bound. They leave out the layer's own vibrations and the entropy of its arrangements.", "°C": [200, 300, 400], "forward": {"rev-vdW-DF2_zero_point_change_to_the_top_eV": -0.19, "rev-vdW-DF2_prefactor_over_the_top_at_300_°C_per_s": "1.8e+13", "log10_rate_constant_per_s": {"rev-vdW-DF2": [-4.8, -1.6, 0.7], "r²SCAN+rVV10": [-4.8, 0.7], "optB88-vdW": [-5.7, -2.3, 0.1], "RPBE": [-7.2, -3.6, -1.0], "range_without_RPBE": [0.9, 0.8, 0.6]}}, "backward": {"rev-vdW-DF2_zero_point_change_to_the_top_eV": -0.04, "rev-vdW-DF2_prefactor_over_the_top_at_300_°C_per_s": "1.1e+13", "log10_rate_constant_per_s": {"rev-vdW-DF2": [-2.6, 0.2, 2.1], "r²SCAN+rVV10": [-3.1, -0.2, 1.8], "optB88-vdW": [-2.8, 0.0, 2.0], "RPBE": [-4.2, -1.1, 1.0], "range": [1.6, 1.3, 1.1], "range_without_RPBE": [0.5, 0.4, 0.3]}}}, "in_rev-vdW-DF2": {"apart": {"NH*": "N to 1 Al and 2 Co", "H*": "H to 2 Co", "N*": "N to 2 Al and 2 Co"}, "along_the_path": {"before": {"eV_against_the_top_on_the_structures_mesh": -1.34, "parting_N1–H2_Å": 1.03, "bonded": "N to 2 Al and 2 Co"}, "top": {"eV_against_the_top_on_the_structures_mesh": 0.0, "parting_N1–H2_Å": 1.46, "bonded": "N to 2 Al and 2 Co; H to 1 Co"}, "after": {"eV_against_the_top_on_the_structures_mesh": -1.44, "parting_N1–H2_Å": 3.09, "bonded": "N to 2 Al and 2 Co; H to 2 Co"}}, "at_the_top": {"bonds_to_the_slab_Å": {"N1–Co(s)": [1.8, 1.81], "N1–Al(s)": [2.0, 2.04], "H2–Co(s)": [1.58]}, "bader_charge_e": -1.51, "bader_charges_e": {"N1": -1.56, "H2": 0.05}, "work_function_eV": {"the_layer_alone": 4.23, "with_it": 4.08}, "wavenumbers_cm-1": "1249i 317 350 361 696 1592", "to_the_nearest_spectators_Å": ["N1–Al(l) 3.38", "N1–Al(l) 3.96", "H2–Al(l) 4.13"], "structure_Å": "N1 0.00 0.00 0.57; H2 -0.80 -0.90 1.39; Al(s) -1.54 1.12 -0.16; Al(s) 1.56 -1.07 -0.08; Co(s) -1.00 -1.34 -0.11; Co(s) 0.96 1.44 0.05; Al(l) 1.73 2.58 1.91; Al(l) -3.05 2.17 1.84; Al(l) -3.06 -4.33 1.78"}}, "doubts": ["Some of these results are doubtful; see the notes after them."], "notes_on_the_results": {"doubts": ["In rev-vdW-DF2 2 of 5 starts of NH* didn't stay as they were. The lowest of those bonded to a spectator, or changed or pushed off one, 0.04 eV below the given state, which may be short-lived."]}, "run_times": ["a search for a fragment's layers with the learned potential PET-MAD (119 atoms): 3,109 s on 16 vCPUs (AMD EPYC).", "anneals by molecular dynamics, and relaxations with a learned potential, and not DFT (94 atoms): 116 s on one shared H100.", "relaxations with a learned potential, and not DFT (94 atoms): 1 s on one shared H100.", "rev-vdW-DF2 relaxation of a slab in our DFT code, 5 runs (94 atoms): 56 to 166 s each on 16 vCPUs (AMD EPYC).", "rev-vdW-DF2 single point on a slab in our DFT code, with a search for lower electronic states, 3 runs (94 to 96 atoms): 27 to 1,017 s each on 16 vCPUs (AMD EPYC, Intel Xeon).", "a search for a fragment's poses with the learned potential PET-MAD (66 atoms): 89 s on 16 vCPUs (AMD EPYC).", "a search for a step's saddles with the learned potential PET-MAD, 2 runs (66 to 96 atoms): 512 to 1,511 s each on 16 vCPUs (AMD EPYC).", "a search for a fragment's poses among spectators with the learned potential PET-MAD (96 atoms): 432 s on 16 vCPUs (AMD EPYC).", "rev-vdW-DF2 search for a saddle and its ends in our DFT code, with the learned potential PET-MAD choosing the steps (96 atoms): 347 s on 16 vCPUs (AMD EPYC).", "r²SCAN+rVV10 single point on a slab in our DFT code, with a search for lower electronic states, 2 runs (94 to 96 atoms): 108 to 204 s each on 16 vCPUs (AMD EPYC, Intel Xeon).", "optB88-vdW single point on a slab in our DFT code, with a search for lower electronic states, 2 runs (94 to 96 atoms): 39 to 116 s each on 16 vCPUs (AMD EPYC, Intel Xeon).", "RPBE single point on a slab in our DFT code, with a search for lower electronic states, 2 runs (94 to 96 atoms): 27 to 34 s each on 16 vCPUs (AMD EPYC).", "rev-vdW-DF2 force constants of an adsorbate by finite differences in our DFT code (96 atoms): 214 s on 16 vCPUs (Intel Xeon)."]}